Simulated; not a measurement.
{"material": "amorphous SiO₂/largely crystalline HfO₂ with an oxide layer of 75% Tc and 25% Ba", "family": "dipole layers between amorphous silica and largely crystalline hafnia", "design": {"dopant": "Tc", "codopant": "Ba", "share": 25}, "added_cations_1e14_per_cm2": {"Ba": 1.81, "Tc": 5.44}, "method": "Learned potentials made this structure. NEP89 quenched the two films, and PET-MAD relaxed them, and then, with every mass set to 25 u, melted the middle of the stack at 5000 K, held it at 3200 K for 4.5 ps, cooled it to 1400 K in 9 ps and then to 100 K, and relaxed it. r²SCAN at 500 eV (PAW, Γ point, dipole correction) then relaxed it for up to 12 steps, towards 0.12 eV/Å. Atoms tagged 0 stayed where the potentials put them, and those tagged 2 moved as one body. The undoped stacks' and crystalline oxides' values were calculated beforehand in the DFT code, with the same PAW files. A threshold shift is the vacuum step of a blank, which is the same stack with a layer of HfO₂, less this stack's. In trials with Tc alone, no chain of bonds joined the silica to the hafnia in 8 of 11 cells. The shift of such a cell is that of two separate faces with the oxide between them, and not of a bonded gate stack.", "check_against_measurements": "This method missed its check: for six elements, differences between mean shifts were 0.32 V off, where 0.25 was allowed and predicting no change gives 0.44. That supports a large change's direction, and not its size. The other quantities are unchecked. No measured shift was compared for Ba. No measured shift was compared for Tc.", "limits": "There is no silicon channel, gate metal or fixed charge, and the layer was put at the interface by hand. The potentials have no explicit long-range electrostatics. PET-MAD's energies favour large dipoles more than r²SCAN's do, so it probably exaggerates differences between layers. The slab's free faces can set its gap. The melt's height is fixed by an assumed volume for each oxide, which the added thickness mostly repeats.", "note": "This is one small glass. Its step scatters from glass to glass by 0.6 to 1.2 V, depending on the layer, so only the mean of many is a prediction. A state's shares are as the DFT code divides it among the atoms, and another division would give other shares.", "zero_of_the_shifts": "The blank only adds HfO₂ to HfO₂, which should shift nothing, yet its vacuum step lies 0.26 ± 0.05 V from that of the stack with no layer, for an unknown cause. So the zero of these shifts is unsure by about that much, and those from the blank were mostly more negative than the measured ones.", "r2SCAN": {"vacuum_step_hafnia_less_silica_eV": -3.544, "slab_gap_eV": 0.753, "highest_filled_state_shares": {"O": 0.93, "Si": 0.03, "Hf": 0.0, "Tc": 0.0, "Ba": 0.04}, "lowest_empty_state_shares": {"O": 0.48, "Si": 0.0, "Hf": 0.03, "Tc": 0.48, "Ba": 0.0}, "threshold_shift_V": 1.616, "largest_force_left_eV_per_angstrom": 0.919, "dopants": {"Ba": {"effective_coordination_number": 6.18, "oxygen_bond_angstrom": 2.75, "share_of_its_oxygens_on_Si": 0.54, "share_of_its_oxygens_on_Hf": 0.0}, "Tc": {"effective_coordination_number": 3.94, "oxygen_bond_angstrom": 1.718, "share_of_its_oxygens_on_Si": 0.04, "share_of_its_oxygens_on_Hf": 0.29}}, "Si_O_Si_bridges": 47, "oxygens_on_one_Si": 3, "O_O_bonds": 0}, "structure_from_the_learned_potentials": {"cell_angstrom": [10.5, 10.5, 32.0], "elements": "O O O O Si O O Si Si Si O O Si O O O O Si Si O O O O O Si Si O Si O O O O O Si Si Si O Si Si Si Si O O O O O O Si O O O O O O O O O O Si Si Si O O Si O O Si O O O Si O O O O O Hf O O Hf O O O O Hf O O O O O O O Hf O Hf O Hf O O Hf O O Hf Hf Hf Hf O Hf Hf O O Hf O O Hf O O O O O O Hf Hf O Hf O O O O O Hf Hf Hf O O Hf O Hf O O Hf O O O O O Tc O O O O O O Tc O O O Ba O O O O Tc O Ba Tc O Tc O O O O O Tc O", "tags": "1011010000011000100100010110010101111111100011011001010111101110100100012111122221221221111122111222111211122112121221212111211212122222122112221111111111111111111111111111111", "positions_angstrom": [[2.001, 5.616, 10.569], [8.428, 9.501, 7.552], [1.468, 2.564, 9.516], [0.626, 6.31, 12.658], [6.46, 1.243, 6.075], [8.703, 7.586, 12.094], [7.334, 5.438, 5.792], [0.918, 10.482, 6.589], [5.293, 10.36, 8.32], [8.407, 6.592, 6.251], [3.147, 2.494, 6.158], [7.276, 1.652, 16.337], [7.323, 8.327, 11.464], [2.041, 4.934, 6.129], [6.105, 4.55, 8.042], [6.341, 0.931, 7.668], [5.017, 0.084, 9.891], [0.314, 2.493, 8.402], [7.405, 8.448, 8.247], [1.862, 10.428, 10.027], [0.814, 1.424, 7.312], [8.409, 8.034, 5.42], [5.873, 8.886, 7.859], [4.961, 5.269, 10.256], [0.693, 5.272, 6.996], [7.126, 1.016, 12.221], [7.557, 0.977, 13.855], [3.574, 0.929, 6.204], [9.287, 2.164, 8.795], [7.521, 2.765, 12.144], [3.861, 0.274, 7.679], [5.019, 2.693, 9.822], [2.281, 0.068, 5.691], [0.76, 9.451, 9.386], [2.161, 5.551, 12.192], [9.624, 6.237, 11.952], [7.548, 3.648, 14.546], [0.86, 6.414, 9.778], [9.344, 1.104, 10.137], [8.043, 2.126, 14.9], [4.633, 1.426, 10.776], [7.872, 6.982, 7.743], [10.147, 10.115, 5.641], [5.003, 0.852, 5.405], [7.231, 9.708, 12.278], [0.909, 8.006, 10.04], [0.218, 3.897, 7.661], [7.418, 4.118, 12.951], [3.096, 1.636, 11.322], [9.927, 5.966, 6.225], [1.153, 6.205, 8.224], [6.024, 7.346, 11.64], [7.592, 0.254, 5.415], [5.518, 1.241, 12.09], [3.555, 4.084, 8.169], [7.912, 0.938, 10.754], [3.672, 6.241, 12.372], [8.787, 5.042, 12.705], [1.652, 1.41, 10.645], [6.264, 4.364, 6.41], [5.157, 5.967, 11.727], [9.827, 10.129, 9.67], [9.906, 5.925, 10.37], [4.898, 4.13, 9.083], [0.088, 1.46, 11.252], [6.743, 2.852, 5.961], [3.355, 4.049, 6.543], [2.075, 4.172, 12.932], [0.94, 9.397, 7.793], [4.732, 4.597, 5.855], [8.635, 9.6, 5.942], [7.526, 8.483, 9.855], [4.557, 9.566, 24.779], [9.562, 7.85, 19.002], [5.893, 4.54, 22.259], [5.417, 6.415, 16.814], [4.278, 4.145, 21.043], [7.326, 0.82, 26.539], [2.028, 9.564, 24.573], [0.786, 2.566, 26.161], [7.325, 7.822, 26.551], [2.072, 9.991, 18.413], [7.325, 4.315, 26.545], [4.882, 4.32, 26.588], [4.475, 0.828, 21.363], [4.882, 7.814, 26.59], [4.561, 2.568, 24.774], [3.123, 7.924, 22.897], [8.474, 5.936, 17.249], [8.67, 2.629, 21.029], [8.398, 4.332, 22.937], [5.651, 2.488, 20.933], [6.031, 2.567, 26.168], [9.804, 9.566, 24.782], [9.602, 4.471, 21.114], [3.171, 4.26, 22.878], [7.112, 2.571, 22.413], [4.884, 0.819, 26.59], [7.277, 6.075, 24.59], [6.029, 9.566, 26.171], [2.506, 7.216, 14.995], [8.418, 7.83, 22.922], [9.703, 7.815, 21.161], [0.78, 6.067, 26.164], [1.857, 2.524, 22.538], [1.659, 9.608, 22.444], [5.89, 0.836, 22.803], [3.442, 7.816, 25.059], [6.025, 6.067, 26.171], [3.487, 6.132, 21.177], [3.117, 2.41, 20.978], [8.69, 7.818, 25.072], [5.583, 9.677, 20.904], [7.275, 9.568, 24.586], [7.125, 6.086, 22.551], [4.56, 6.068, 24.771], [10.138, 4.32, 26.592], [0.311, 9.505, 20.89], [2.079, 7.82, 26.537], [8.322, 9.471, 20.957], [9.806, 6.07, 24.778], [1.862, 6.1, 22.426], [7.003, 9.554, 22.442], [0.644, 7.808, 22.696], [3.446, 4.318, 25.056], [3.148, 0.799, 22.974], [1.592, 4.458, 16.996], [2.032, 2.569, 24.573], [10.2, 7.681, 16.136], [2.079, 4.313, 26.53], [4.252, 8.076, 21.162], [3.447, 0.817, 25.056], [8.693, 4.319, 25.071], [10.139, 0.818, 26.59], [9.808, 2.57, 24.778], [0.784, 9.564, 26.163], [2.571, 4.368, 19.547], [8.696, 0.818, 25.068], [2.079, 0.814, 26.527], [6.836, 7.19, 19.086], [9.512, 0.637, 20.957], [2.029, 6.073, 24.577], [10.136, 7.815, 26.595], [7.281, 2.572, 24.584], [6.078, 4.983, 12.673], [0.655, 4.131, 22.352], [1.303, 4.998, 18.569], [10.239, 4.315, 19.114], [5.382, 1.298, 18.45], [7.188, 3.377, 18.532], [8.379, 0.789, 22.815], [9.604, 1.972, 15.075], [8.04, 0.84, 19.081], [0.872, 0.571, 17.939], [0.236, 1.355, 19.43], [1.744, 9.853, 15.642], [5.875, 7.662, 22.343], [0.412, 4.13, 14.647], [4.13, 9.349, 14.195], [8.366, 6.064, 20.969], [3.062, 9.704, 20.996], [1.516, 1.802, 16.98], [6.971, 1.774, 18.108], [10.032, 10.288, 17.202], [9.742, 9.81, 14.322], [5.409, 6.531, 18.478], [1.431, 6.662, 18.442], [8.991, 7.547, 17.346], [1.529, 9.036, 13.08], [0.574, 0.999, 22.339], [4.174, 7.634, 19.06], [5.139, 4.983, 19.281], [7.732, 8.578, 16.865], [2.542, 8.842, 14.477], [0.466, 6.126, 20.908]]}, "structure_after_r2SCAN": {"cell_angstrom": [10.5, 10.5, 32.0], "elements": "O O O O Si O O Si Si Si O O Si O O O O Si Si O O O O O Si Si O Si O O O O O Si Si Si O Si Si Si Si O O O O O O Si O O O O O O O O O O Si Si Si O O Si O O Si O O O Si O O O O O Hf O O Hf O O O O Hf O O O O O O O Hf O Hf O Hf O O Hf O O Hf Hf Hf Hf O Hf Hf O O Hf O O Hf O O O O O O Hf Hf O Hf O O O O O Hf Hf Hf O O Hf O Hf O O Hf O O O O O Tc O O O O O O Tc O O O Ba O O O O Tc O Ba Tc O Tc O O O O O Tc O", "tags": "1011010000011000100100010110010101111111100011011001010111101110100100012111122221221221111122111222111211122112121221212111211212122222122112221111111111111111111111111111111", "positions_angstrom": [[2.036, 5.67, 10.565], [8.428, 9.501, 7.552], [1.446, 2.566, 9.539], [0.664, 6.34, 12.676], [6.46, 1.243, 6.075], [8.74, 7.605, 12.095], [7.334, 5.438, 5.792], [0.918, 10.482, 6.589], [5.293, 10.36, 8.32], [8.407, 6.592, 6.251], [3.147, 2.494, 6.158], [7.064, 1.833, 16.329], [7.346, 8.333, 11.459], [2.041, 4.934, 6.129], [6.105, 4.55, 8.042], [6.341, 0.931, 7.668], [5.02, 0.084, 9.897], [0.314, 2.493, 8.402], [7.405, 8.448, 8.247], [1.85, 10.428, 10.03], [0.814, 1.424, 7.312], [8.409, 8.034, 5.42], [5.873, 8.886, 7.859], [4.957, 5.28, 10.253], [0.693, 5.272, 6.996], [7.111, 1.05, 12.21], [7.44, 0.996, 13.872], [3.574, 0.929, 6.204], [9.287, 2.164, 8.795], [7.61, 2.778, 12.176], [3.861, 0.274, 7.679], [5.018, 2.697, 9.821], [2.281, 0.068, 5.691], [0.75, 9.455, 9.378], [2.193, 5.572, 12.177], [9.661, 6.25, 11.963], [7.497, 3.703, 14.546], [0.867, 6.427, 9.771], [9.337, 1.113, 10.127], [7.934, 2.165, 14.869], [4.622, 1.432, 10.759], [7.872, 6.982, 7.743], [10.147, 10.115, 5.641], [5.003, 0.852, 5.405], [7.277, 9.723, 12.273], [0.878, 8.017, 10.054], [0.218, 3.897, 7.661], [7.442, 4.155, 12.938], [3.091, 1.627, 11.33], [9.927, 5.966, 6.225], [1.153, 6.205, 8.224], [6.048, 7.356, 11.657], [7.592, 0.254, 5.415], [5.521, 1.296, 12.07], [3.555, 4.084, 8.169], [7.908, 0.963, 10.756], [3.698, 6.252, 12.397], [8.82, 5.068, 12.739], [1.648, 1.406, 10.649], [6.264, 4.364, 6.41], [5.167, 5.98, 11.713], [9.817, 10.13, 9.69], [9.937, 5.902, 10.395], [4.898, 4.13, 9.083], [0.081, 1.443, 11.279], [6.743, 2.852, 5.961], [3.355, 4.049, 6.543], [2.095, 4.168, 12.874], [0.94, 9.397, 7.793], [4.732, 4.597, 5.855], [8.635, 9.6, 5.942], [7.54, 8.482, 9.857], [4.49, 10.516, 24.637], [9.635, 8.734, 18.921], [5.84, 5.402, 22.272], [5.466, 6.947, 16.842], [4.271, 5.118, 20.924], [7.258, 1.77, 26.397], [1.961, 10.514, 24.431], [0.718, 3.516, 26.019], [7.258, 8.772, 26.409], [2.329, 11.154, 18.333], [7.258, 5.265, 26.403], [4.815, 5.27, 26.446], [4.435, 1.781, 21.147], [4.815, 8.764, 26.448], [4.494, 3.518, 24.632], [3.086, 8.834, 22.762], [8.681, 6.699, 17.273], [8.617, 3.594, 20.881], [8.386, 5.297, 22.79], [5.615, 3.464, 20.766], [5.963, 3.517, 26.026], [9.737, 10.516, 24.64], [9.609, 5.419, 20.946], [3.135, 5.214, 22.748], [7.054, 3.536, 22.259], [4.816, 1.769, 26.448], [7.21, 7.025, 24.448], [5.962, 10.516, 26.029], [2.975, 8.203, 15.519], [8.34, 8.748, 22.787], [9.648, 8.769, 21.039], [0.713, 7.017, 26.022], [1.82, 3.474, 22.386], [1.603, 10.575, 22.304], [5.844, 1.792, 22.602], [3.375, 8.766, 24.917], [5.958, 7.017, 26.029], [3.331, 7.037, 20.968], [3.067, 3.419, 20.817], [8.622, 8.768, 24.93], [5.505, 10.583, 20.792], [7.208, 10.518, 24.444], [7.077, 6.988, 22.389], [4.492, 7.019, 24.629], [10.071, 5.27, 26.45], [0.243, 10.46, 20.78], [2.012, 8.77, 26.395], [8.25, 10.417, 20.832], [9.738, 7.02, 24.636], [1.782, 7.051, 22.304], [6.931, 10.479, 22.294], [0.598, 8.792, 22.595], [3.378, 5.268, 24.914], [3.123, 1.768, 22.812], [1.484, 5.556, 16.642], [1.965, 3.519, 24.431], [10.604, 8.272, 16.219], [2.012, 5.264, 26.388], [4.173, 8.99, 21.004], [3.38, 1.767, 24.914], [8.626, 5.269, 24.929], [10.072, 1.768, 26.448], [9.741, 3.52, 24.636], [0.717, 10.514, 26.021], [3.147, 5.178, 18.922], [8.629, 1.768, 24.926], [2.011, 1.765, 26.385], [6.973, 8.435, 18.638], [9.453, 1.591, 20.845], [1.962, 7.023, 24.435], [10.069, 8.765, 26.453], [7.214, 3.522, 24.442], [6.096, 4.985, 12.637], [0.608, 5.073, 22.244], [1.626, 5.79, 18.31], [10.733, 5.096, 19.163], [5.275, 1.801, 18.577], [6.819, 4.041, 18.018], [8.331, 1.734, 22.689], [9.48, 1.963, 15.092], [8.049, 1.769, 19.015], [0.942, 1.515, 17.93], [0.293, 2.301, 19.418], [1.708, 10.742, 15.55], [5.814, 8.546, 22.142], [0.436, 4.028, 14.574], [4.194, 10.386, 14.278], [8.292, 6.981, 20.783], [3.004, 10.623, 20.867], [1.321, 2.817, 16.892], [6.784, 2.361, 17.995], [10.205, 10.997, 17.387], [9.749, 9.95, 13.985], [5.588, 7.499, 18.412], [1.624, 7.45, 18.553], [9.243, 8.303, 17.237], [1.731, 9.341, 13.226], [0.53, 1.95, 22.239], [4.27, 8.55, 18.916], [5.607, 6.213, 19.634], [8.153, 9.302, 16.378], [2.709, 9.65, 14.643], [0.35, 7.093, 20.879]]}, "run_times": ["melt and quench of 2 cells with the learned potential PET-MAD, 64 runs (175 atoms): 2,248 to 10,662 s each on 4 vCPUs (AMD EPYC, Intel Xeon).", "r²SCAN relaxation, 127 runs (175 atoms): 218 to 2,602 s each on 16 vCPUs (AMD EPYC, Intel Xeon).", "HSE06 single point, 2 runs (175 atoms): 895 to 1,028 s each on 16 vCPUs (AMD EPYC)."]}